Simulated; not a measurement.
{"material": "In(101) on MoSi₂(110) (molybdenum disilicide structure)", "family": "metal films on silicides and a germanide", "design": {"metal": "In(101)", "substrate": "MoSi2(110)"}, "interface": "In(101) on MoSi₂(110) (molybdenum disilicide structure)", "metal_structure": "body-centred tetragonal", "model": "A clean film on a clean face, at 0 K. It is strained to a common cell with at least six of its atoms to a layer, and never to a smaller one or a multiple of that, even where the two lattices match, so it usually meets the face at many different sites. The work of adhesion is the work to part them, or twice the metal's surface energy if that is less. The contact angle follows from it by the Young–Dupré equation.", "method": "r²SCAN+rVV10 with PAW at 450 eV, in the DFT code. The learned potential PET-MAD searched for the face's reconstruction and the film's placing, and DFT relaxed the lowest that it found, with the ceramic's lower half held and the film's outer layers rigid. There is no dipole correction. Each material's crystal and surface energy, and an insulator's band edges, were calculated once beforehand, and aren't among this design's timed runs.", "check_against_measurements": {"summary": "No measurement of wetting was found for these crystals, so the values are unchecked. On insulating oxides and halides, the same method's changes were 0.73 J/m² off, against 0.84 for predicting none.", "properties": {}}, "work_of_adhesion_J_per_m2": 1.03, "work_to_part_J_per_m2": 1.69, "work_to_part_before_sides_relax_J_per_m2": 1.91, "work_to_part_by_PET_MAD_J_per_m2": 1.39, "given_back_as_sides_relax_J_per_m2": {"film": 0.17, "ceramic": 0.05}, "contact_angle_degrees": 0, "metal_surface_energy_J_per_m2": 0.52, "ceramic_surface_energy_mean_of_both_faces_J_per_m2": 2.56, "first_layer_above_highest_ceramic_atom_angstrom": 2.45, "first_layer_to_nearest_ceramic_atom": {"In–Mo": {"least_angstrom": 2.82, "mean_angstrom": 3.07, "film_atoms": 13, "film_atoms_near_the_least": 7, "near_means_within_angstrom": 0.35}, "In–Si": {"least_angstrom": 2.66, "mean_angstrom": 2.86, "film_atoms": 13, "film_atoms_near_the_least": 11, "near_means_within_angstrom": 0.35}}, "in_the_top_angstrom_of_a_cell_of_the_bare_face": "2 Si and 1 Mo", "area_angstrom2": 123.6, "film_principal_strains": [0.0251, -0.0236], "angle_as_laid_between_film_shortest_in_plane_bond_and_face_shortest_repeat_degrees": 27.0, "k_mesh": [3, 3, 1], "crystals": ["MoSi₂ is indexed in I4/mmm, with a = 3.197 Å, c = 7.811 Å, as DFT relaxed it. It started from the Crystallography Open Database's entry 1010282, which PET-MAD relaxed first."], "structure_relaxed_by_PET_MAD": {"cell_angstrom": [[9.009, 7.826, 0.0], [-11.29, 3.913, 0.0], [0.0, 0.0, 28.567]], "elements": ["Mo", "Mo", "Mo", "Mo", "Mo", "Mo", "Mo", "Si", "Si", "Si", "Si", "Si", "Si", "Si", "Si", "Si", "Si", "Si", "Si", "Si", "Si", "Mo", "Mo", "Mo", "Mo", "Mo", "Mo", "Mo", "Si", "Si", "Si", "Si", "Si", "Si", "Si", "Si", "Si", "Si", "Si", "Si", "Si", "Si", "Mo", "Mo", "Mo", "Mo", "Mo", "Mo", "Mo", "Si", "Si", "Si", "Si", "Si", "Si", "Si", "Si", "Si", "Si", "Si", "Si", "Si", "Si", "Mo", "Mo", "Mo", "Mo", "Mo", "Mo", "Mo", "Si", "Si", "Si", "Si", "Si", "Si", "Si", "Si", "Si", "Si", "Si", "Si", "Si", "Si", "In", "In", "In", "In", "In", "In", "In", "In", "In", "In", "In", "In", "In", "In", "In", "In", "In", "In", "In", "In", "In", "In", "In", "In", "In", "In", "In", "In", "In", "In", "In", "In", "In", "In", "In", "In", "In", "In", "In", "In", "In", "In", "In", "In", "In", "In", "In", "In", "In", "In", "In", "In"], "positions_angstrom": [[-3.395, 5.869, 5.577], [-1.147, 9.782, 5.577], [1.118, 5.869, 5.577], [-5.643, 1.956, 5.577], [-7.908, 5.869, 5.577], [5.63, 5.869, 5.577], [-1.13, 1.956, 5.577], [-1.127, 7.182, 5.5], [-7.888, 3.269, 5.5], [3.385, 7.182, 5.5], [-3.375, 3.269, 5.5], [-5.64, 7.182, 5.5], [7.898, 7.182, 5.5], [1.137, 3.269, 5.5], [-5.665, 4.557, 5.5], [-3.417, 8.47, 5.5], [-1.153, 4.557, 5.5], [1.095, 8.47, 5.5], [-10.178, 4.557, 5.5], [3.36, 4.557, 5.5], [5.608, 8.47, 5.5], [-6.777, 3.913, 7.746], [-4.529, 7.826, 7.746], [-2.264, 3.913, 7.746], [-0.016, 7.826, 7.746], [0.0, 0.0, 7.746], [2.248, 3.913, 7.746], [4.496, 7.826, 7.746], [-4.511, 5.224, 7.746], [-2.263, 9.137, 7.746], [0.002, 5.224, 7.746], [2.25, 9.137, 7.746], [-9.023, 5.224, 7.746], [4.515, 5.224, 7.746], [-2.246, 1.312, 7.746], [-2.283, 6.514, 7.746], [-0.035, 10.427, 7.746], [2.23, 6.514, 7.746], [-4.531, 2.601, 7.746], [-6.796, 6.514, 7.746], [6.742, 6.514, 7.746], [-0.018, 2.601, 7.746], [-3.4, 5.876, 10.015], [-1.153, 9.781, 10.018], [1.115, 5.87, 10.03], [-5.643, 1.952, 9.985], [-7.916, 5.874, 9.99], [5.623, 5.873, 10.028], [-1.134, 1.959, 10.023], [-1.128, 7.184, 10.026], [-7.903, 3.265, 9.966], [3.384, 7.185, 10.02], [-3.371, 3.272, 10.007], [-5.646, 7.192, 10.013], [7.894, 7.184, 10.03], [1.132, 3.27, 10.026], [-5.657, 4.566, 9.963], [-3.422, 8.474, 10.028], [-1.154, 4.561, 10.031], [1.094, 8.465, 10.016], [-10.186, 4.561, 10.016], [3.358, 4.558, 10.024], [5.61, 8.473, 10.025], [-6.781, 3.91, 12.117], [-4.538, 7.82, 12.261], [-2.282, 3.921, 12.252], [-0.016, 7.834, 12.267], [-2.28, 11.736, 12.26], [2.247, 3.907, 12.256], [4.493, 7.841, 12.251], [-4.564, 5.208, 12.191], [-2.269, 9.132, 12.248], [-0.009, 5.23, 12.25], [2.239, 9.185, 12.204], [-8.994, 5.188, 12.211], [4.5, 5.241, 12.248], [-2.244, 1.317, 12.24], [-2.28, 6.529, 12.249], [0.006, 10.452, 12.202], [2.24, 6.515, 12.24], [-4.561, 2.65, 12.189], [-6.789, 6.468, 12.21], [6.74, 6.516, 12.249], [-0.032, 2.619, 12.25], [-3.19, 18.644, 14.918], [-0.541, 16.862, 14.828], [2.276, 15.227, 14.772], [-5.984, 17.299, 14.742], [-3.392, 15.369, 14.921], [-0.758, 13.616, 14.776], [-9.216, 15.772, 14.884], [-6.182, 13.765, 14.77], [-3.539, 11.982, 14.88], [-12.185, 14.025, 14.764], [-0.184, 20.003, 14.787], [2.595, 18.349, 14.885], [-5.996, 20.484, 14.899], [-0.919, 17.763, 17.668], [1.862, 15.951, 17.717], [-6.657, 18.056, 17.618], [-3.902, 16.224, 17.764], [-1.058, 14.448, 17.715], [-9.574, 16.552, 17.706], [-6.835, 14.751, 17.586], [-4.016, 12.958, 17.684], [-1.227, 11.136, 17.646], [-9.732, 13.256, 17.617], [-6.963, 11.442, 17.731], [4.816, 17.464, 17.725], [-3.669, 19.558, 17.755], [-1.846, 19.547, 20.368], [0.934, 17.741, 20.368], [3.715, 15.935, 20.368], [-4.794, 18.042, 20.368], [-2.013, 16.236, 20.368], [0.768, 14.43, 20.368], [-7.741, 16.537, 20.368], [-4.96, 14.731, 20.368], [-2.18, 12.925, 20.368], [-10.689, 15.032, 20.368], [-7.908, 13.226, 20.368], [-5.127, 11.42, 20.368], [-4.627, 21.353, 20.368], [-2.8, 17.776, 23.067], [-0.019, 15.97, 23.067], [-8.528, 18.077, 23.067], [-5.747, 16.271, 23.067], [-2.966, 14.465, 23.067], [-0.186, 12.659, 23.067], [-8.695, 14.766, 23.067], [-5.914, 12.96, 23.067], [-3.133, 11.154, 23.067], [-11.642, 13.261, 23.067], [0.148, 19.281, 23.067], [2.928, 17.475, 23.067], [-5.581, 19.582, 23.067]]}, "structure_relaxed_by_DFT": {"cell_angstrom": [[9.009, 7.826, 0.0], [-11.29, 3.913, 0.0], [0.0, 0.0, 28.567]], "elements": ["Mo", "Mo", "Mo", "Mo", "Mo", "Mo", "Mo", "Si", "Si", "Si", "Si", "Si", "Si", "Si", "Si", "Si", "Si", "Si", "Si", "Si", "Si", "Mo", "Mo", "Mo", "Mo", "Mo", "Mo", "Mo", "Si", "Si", "Si", "Si", "Si", "Si", "Si", "Si", "Si", "Si", "Si", "Si", "Si", "Si", "Mo", "Mo", "Mo", "Mo", "Mo", "Mo", "Mo", "Si", "Si", "Si", "Si", "Si", "Si", "Si", "Si", "Si", "Si", "Si", "Si", "Si", "Si", "Mo", "Mo", "Mo", "Mo", "Mo", "Mo", "Mo", "Si", "Si", "Si", "Si", "Si", "Si", "Si", "Si", "Si", "Si", "Si", "Si", "Si", "Si", "In", "In", "In", "In", "In", "In", "In", "In", "In", "In", "In", "In", "In", "In", "In", "In", "In", "In", "In", "In", "In", "In", "In", "In", "In", "In", "In", "In", "In", "In", "In", "In", "In", "In", "In", "In", "In", "In", "In", "In", "In", "In", "In", "In", "In", "In", "In", "In", "In", "In", "In", "In"], "positions_angstrom": [[-3.395, 5.869, 5.577], [-1.147, 9.782, 5.577], [1.118, 5.869, 5.577], [-5.643, 1.956, 5.577], [-7.908, 5.869, 5.577], [5.63, 5.869, 5.577], [-1.13, 1.956, 5.577], [-1.127, 7.182, 5.5], [-7.888, 3.269, 5.5], [3.385, 7.182, 5.5], [-3.375, 3.269, 5.5], [-5.64, 7.182, 5.5], [7.898, 7.182, 5.5], [1.137, 3.269, 5.5], [-5.665, 4.557, 5.5], [-3.417, 8.47, 5.5], [-1.153, 4.557, 5.5], [1.095, 8.47, 5.5], [-10.178, 4.557, 5.5], [3.36, 4.557, 5.5], [5.608, 8.47, 5.5], [-6.777, 3.913, 7.746], [-4.529, 7.826, 7.746], [-2.264, 3.913, 7.746], [-0.016, 7.826, 7.746], [0.0, 0.0, 7.746], [2.248, 3.913, 7.746], [4.496, 7.826, 7.746], [-4.511, 5.224, 7.746], [-2.263, 9.137, 7.746], [0.002, 5.224, 7.746], [2.25, 9.137, 7.746], [-9.023, 5.224, 7.746], [4.515, 5.224, 7.746], [-2.246, 1.312, 7.746], [-2.283, 6.514, 7.746], [-0.035, 10.427, 7.746], [2.23, 6.514, 7.746], [-4.531, 2.601, 7.746], [-6.796, 6.514, 7.746], [6.742, 6.514, 7.746], [-0.018, 2.601, 7.746], [-3.396, 5.879, 9.997], [-1.155, 9.783, 9.996], [1.113, 5.87, 10.005], [-5.642, 1.951, 9.965], [-7.916, 5.879, 9.969], [5.624, 5.878, 10.001], [-1.136, 1.961, 9.993], [-1.132, 7.184, 10.038], [-7.91, 3.264, 9.965], [3.374, 7.186, 10.028], [-3.38, 3.263, 10.024], [-5.658, 7.19, 10.028], [7.886, 7.184, 10.04], [1.127, 3.265, 10.034], [-5.652, 4.571, 9.963], [-3.421, 8.479, 10.035], [-1.148, 4.565, 10.039], [1.104, 8.469, 10.027], [-10.179, 4.573, 10.026], [3.365, 4.558, 10.034], [5.614, 8.48, 10.03], [-6.781, 3.916, 12.068], [-4.545, 7.814, 12.237], [-2.3, 3.928, 12.23], [-0.011, 7.856, 12.242], [-2.267, 11.746, 12.228], [2.249, 3.907, 12.226], [4.485, 7.857, 12.218], [-4.578, 5.2, 12.209], [-2.29, 9.132, 12.269], [-0.016, 5.228, 12.305], [2.228, 9.215, 12.234], [-8.988, 5.176, 12.25], [4.492, 5.261, 12.272], [-2.251, 1.314, 12.274], [-2.267, 6.543, 12.276], [0.019, 10.466, 12.217], [2.245, 6.516, 12.266], [-4.584, 2.668, 12.231], [-6.779, 6.454, 12.249], [6.737, 6.532, 12.31], [-0.046, 2.632, 12.271], [-3.159, 18.682, 14.875], [-0.607, 16.917, 14.768], [2.196, 15.47, 14.666], [-5.922, 17.496, 14.636], [-3.368, 15.533, 14.866], [-0.931, 13.706, 14.676], [-9.445, 16.197, 14.81], [-5.988, 13.81, 14.696], [-3.536, 11.992, 14.832], [-12.28, 13.951, 14.651], [-0.11, 19.895, 14.701], [2.655, 18.43, 14.836], [-6.064, 20.606, 14.848], [-0.55, 17.169, 17.746], [2.228, 15.313, 17.68], [-6.369, 17.396, 17.562], [-3.598, 15.69, 17.81], [-0.741, 13.867, 17.684], [-9.246, 15.945, 17.774], [-6.518, 14.164, 17.621], [-3.652, 12.359, 17.783], [-0.86, 10.593, 17.581], [-9.412, 12.713, 17.611], [-6.652, 10.898, 17.787], [5.14, 16.787, 17.805], [-3.323, 19.024, 17.81], [-1.566, 19.096, 20.387], [1.215, 17.29, 20.387], [3.996, 15.484, 20.387], [-4.513, 17.591, 20.387], [-1.732, 15.786, 20.387], [1.048, 13.98, 20.387], [-7.461, 16.086, 20.387], [-4.68, 14.281, 20.387], [-1.899, 12.475, 20.387], [-10.408, 14.582, 20.387], [-7.627, 12.776, 20.387], [-4.846, 10.97, 20.387], [-4.347, 20.902, 20.387], [-2.519, 17.325, 23.086], [0.262, 15.52, 23.086], [-8.247, 17.626, 23.086], [-5.467, 15.82, 23.086], [-2.686, 14.015, 23.086], [0.095, 12.209, 23.086], [-8.414, 14.316, 23.086], [-5.633, 12.51, 23.086], [-2.852, 10.704, 23.086], [-11.361, 12.811, 23.086], [0.428, 18.83, 23.086], [3.209, 17.024, 23.086], [-5.3, 19.131, 23.086]]}, "work_of_adhesion_is_capped": "The calculated work to part is larger than the metal's own work of cohesion, so the work of adhesion is the latter. The work to part is the interface's, and a margin of under about 0.1 J/m² doesn't settle which would break first.", "run_times": ["search of a film's placings with PET-MAD (136 atoms): 81 s on 16 vCPUs (Intel Xeon).", "r²SCAN+rVV10 relaxation of a slab, 5 runs (52 to 136 atoms): 74 to 1,290 s each on 16 vCPUs (AMD EPYC, Intel Xeon)."]}